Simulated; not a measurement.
{"formula": "Sc6Zn23Ge", "space_group": "Fm-3m", "property": "electric field gradients and quadrupole couplings", "method": {"name": "r²SCAN", "program": "dft", "known_error": "In our tests on 74 crystals, 83 quadrupole couplings of various elements lay typically 10% from the measured ones, and within 25% four times in five, though small ones can be far off."}, "notes": ["The gradients are for atoms at rest. Vzz is the tensor's principal value of largest size. A coupling is the size of eQVzz/h, for the isotope's tabulated quadrupole moment Q (Stone, IAEA, INDC(NDS)-0833, 2021). A site's number counts its element's sites in the structure's order."], "caution": "Some of these results are doubtful; see the notes after them.", "structure": {"cell": {"a": 12.32}, "sites": [["Sc", "24e", 0.2866, 0, 0], ["Zn", "4a", 0, 0, 0], ["Zn", "24d", 0, 0.25, 0.25], ["Zn", "32f", 0.124, 0.124, 0.124], ["Zn", "32f", 0.3335, 0.3335, 0.3335], ["Ge", "4b", 0.5, 0.5, 0.5]], "relaxed_in": "r²SCAN", "starting_structure": "a guess, made by putting other elements into another crystal's structure, and relaxing or resizing it with learned potentials"}, "values": {"sites": {"Sc": {"Vzz_1e21_V_per_m2": 0.26, "asymmetry": 0.0, "Vzz_axis": "along ⟨100⟩ (towards a neighbouring Ge)", "isotope": "45Sc", "quadrupole_coupling_size_MHz": 1.4, "highest_NQR_line_MHz": 0.299}, "Zn1": {"Vzz_1e21_V_per_m2": 0.0}, "Zn2": {"Vzz_1e21_V_per_m2": -3.07, "asymmetry": 0.64, "isotope": "67Zn", "quadrupole_coupling_size_MHz": 9.06, "highest_NQR_line_MHz": 2.54}, "Zn3": {"Vzz_1e21_V_per_m2": 0.07, "asymmetry": 0.0, "isotope": "67Zn", "quadrupole_coupling_size_MHz": 0.194, "highest_NQR_line_MHz": 0.058}, "Zn4": {"Vzz_1e21_V_per_m2": 2.5, "asymmetry": 0.0, "isotope": "67Zn", "quadrupole_coupling_size_MHz": 7.38, "highest_NQR_line_MHz": 2.21}, "Ge": {"Vzz_1e21_V_per_m2": 0.0}}}, "ground_state": {"method": "r²SCAN", "program": "dft", "energy_above_hull_meV_per_atom": 0, "magnetic_order": "none"}, "notes_on_the_results": {"notes": ["At Sc, a coarser mesh of k-points changes the gradient by 9%.", "Among the atoms of Sc, Vzz lies along 3 different directions.", "At Zn2, Zn3 and Zn4, a coarser mesh of k-points may change the gradient by up to a quarter, or by 0.04 × 10²¹ V/m² where it is small."]}, "run_times": {"this_property": ["r²SCAN single point with electric field gradients (30 atoms, 6×6×6 k-mesh): 16 s on 16 vCPUs (Intel Xeon).", "r²SCAN single point with electric field gradients (30 atoms, 5×5×5 k-mesh): 27 s on 4 vCPUs (Intel Xeon).", "Together these used 6.1 vCPU-minutes."]}}